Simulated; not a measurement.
{"material": "amorphous C₆₅B₂₈H₇ at 3.063 g/cm³", "nominal_atomic_percent": {"B": 28.0, "C": 65.0, "H": 7.0}, "how_its_cells_were_made": "Learned potentials (NEPs) cooled 6 melts of about 105 atoms (starting temperature 4000 K) at 8.8 to 140 K/ps, at the stated density. Of several coolings of each, the amorphous one of lowest energy was annealed by the learned potential PET-MAD. The amorphous ones were 6 from NEP89. VASP, in r²SCAN+rVV10 without spin, then relaxed each glass's atoms at 0 K. Springs hindered gas molecules from forming while it was hot. The density is an input. So fast a quench leaves far more dangling bonds than a real film has, and the composition may really crystallise or unmix.", "cells": 6, "density": {"method": "It's an input.", "g_per_cm3": 3.06}, "pressure": {"method": "The static pressure at that density, in r²SCAN+rVV10 by our DFT code.", "known_error": "It was within 1.5 GPa of VASP's in 19 films. It depends on the quench, and isn't a prediction of a deposited film's stress.", "caution": "Some of these results are doubtful; see the notes after them.", "gpa": 29.6, "notes_on_the_results": {"caution": ["At this density the quenched network is strongly compressed, so the values below aren't those of a film that is free of stress."]}}, "thermal_conductivity": {"method": "Calculated by the harmonic theory of Allen and Feldman, in r²SCAN+rVV10 without spin, by our plane-wave PAW DFT code. That relaxed each cell's atoms again at its volume, to 0.003 eV/Å, and found its force constants by perturbation theory, at 500 eV and the k-point (¼, ¼, ¼). They were interpolated to 4×4×4 wavevectors, with the long-ranged forces of the Born charges. Those forces are left out in cells 3 and 5, and the levels there are smeared by 0.05 eV. A mode's diffusivity sums its couplings to the others by the heat flux, and we gave that sum's delta function a Gaussian's standard deviation of 2.7 to 2.9 meV, which is four spacings of the lower half of the modes. The modes have Bose–Einstein statistics, and the structure is frozen at every temperature. Anharmonicity, the long free paths of sound waves, any electrons' heat and a film's interfaces are left out.", "known_error": "It failed its check, and can read far too low. For 17 films of silicon nitride, silicon and carbon at room temperature, it gave a median 0.7 of the measured value, and 0.4 to 1.0 for eight in ten. It told them apart no better than one constant does. Hydrogenated silicon came out at a third of the measured value, and a bulk diamond-like carbon at under a tenth. Three carbon films read 0.8 to 1.5 at room temperature, and 0.4 to 0.9 at 100 K.", "numerical_tests": "In tests on ten networks' cells, more k-points moved the value at 300 K by 1% or less, and the Born charges' forces by up to 3%. Twice the atoms raised silicon's by 11%. VASP's force constants, with our own sum, agreed within about 1% in one cell.", "cautions": ["Some of these results are doubtful; see the notes after them."], "at_300_k_w_per_m_k": 2.05, "its_standard_error_over_the_cells": 0.02, "by_cell_at_300_k_w_per_m_k": {"1": 1.97, "2": 2.04, "3": 2.01, "4": 2.08, "5": 2.05, "6": 2.13}, "thermal_diffusivity_at_300_k_mm2_per_s": 0.884, "by_temperature_w_per_m_k": {"100 K": 0.431, "150 K": 0.849, "200 K": 1.29, "250 K": 1.7, "300 K": 2.05, "400 K": 2.58, "500 K": 2.93, "600 K": 3.16}, "notes_on_the_results": {"cautions": ["In cells 1, 2, 4, 5 and 6, halving or doubling the Gaussian changes the value at 300 K by 12 to 16%.", "In every cell, halving or doubling the Gaussian changes the value at 100 K by 33 to 50%.", "Cell 3: Its response to a field was very uneven, or off by over 10% by the program's estimate, so it was run again without the field."]}}, "minimum_thermal_conductivity": {"method": "Cahill and Pohl's formula, for comparison, with the speeds of sound from Voigt's averages of VASP's r²SCAN+rVV10 elastic constants. For those a learned potential proposed how the ions follow a strain.", "known_error": "For 17 films, the value at 300 K was a median 0.75 of the measured one, and 0.55 to 1.5 for eight in ten. It told them apart no better than one constant does.", "longitudinal_and_transverse_speeds_km_per_s": [15.3, 9.24], "at_300_k_w_per_m_k": 1.9, "at_high_temperature_w_per_m_k": 5.8}, "thermodynamics": {"method": "Our harmonic sums over the same r²SCAN+rVV10 modes of our DFT code, at constant volume.", "known_error": "They weren't checked against measurements. They leave out anharmonicity, expansion, the glass transition and the configurational entropy.", "heat_capacity_j_per_g_k": {"100 K": 0.0753, "150 K": 0.208, "200 K": 0.38, "250 K": 0.568, "300 K": 0.756, "400 K": 1.09, "500 K": 1.35, "600 K": 1.55}, "vibrational_entropy_at_300_k_j_per_k_and_mole_of_atoms": 4.21, "zero_point_energy_mev_per_atom": 172.0}, "vibrations": {"method": "Our sums over the same harmonic r²SCAN+rVV10 modes and Allen–Feldman diffusivities of our DFT code, with the cells pooled. A participation ratio is 1 where all atoms share a mode's energy equally.", "known_error": "They weren't checked against measurements. In four cells of various glasses, VASP's wavenumbers agreed within about 5 cm⁻¹ (root mean square). So small a cell describes the lowest band poorly, and overstates a localised mode's participation ratio.", "columns": ["per cent of the modes", "their mean diffusivity in mm²/s", "per cent of the conductivity at 300 K", "their mean participation ratio at Γ", "per cent of the infrared intensity at Γ, by the Born charges of cells 1, 2, 4 and 6"], "by_wavenumber_per_cm": {"0 to 200": [1.0, 4.052, 13.0, 0.18, 0.4], "200 to 400": [7.9, 1.266, 28.7, 0.36, 7.2], "400 to 600": [15.6, 0.842, 28.3, 0.45, 10.3], "600 to 800": [17.7, 0.746, 19.2, 0.5, 12.1], "800 to 1000": [16.3, 0.53, 7.8, 0.44, 14.1], "1000 to 1200": [18.8, 0.249, 2.4, 0.37, 17.0], "1200 to 1400": [15.2, 0.1, 0.4, 0.21, 15.1], "1400 to 1600": [3.9, 0.018, 0.0, 0.06, 7.4], "1600 to 1800": [1.1, 0.005, 0.0, 0.03, 3.3], "1800 to 2000": [0.1, 0.0, 0.0, 0.02, 0.3], "2000 to 2200": [0.3, 0.013, 0.0, 0.01, 8.4], "2200 to 2400": [0.3, 0.0, 0.0, 0.01, 0.5], "2400 to 2600": [0.2, 0.001, 0.0, 0.01, 2.2], "2600 to 2800": [0.1, 0.0, 0.0, 0.01, 0.3], "2800 to 3000": [0.5, 0.0, 0.0, 0.01, 0.9], "3000 to 3200": [0.7, 0.0, 0.0, 0.01, 0.7], "3200 to 3400": [0.2, 0.0, 0.0, 0.01, 0.0], "3400 to 3600": [0.1, 0.0, 0.0, 0.01, 0.0]}}, "dielectric_response": {"method": "Perturbation theory in r²SCAN+rVV10 by our DFT code, on a shifted 2×2×2 mesh, with the ions' part from the harmonic modes at Γ. One soft mode can dominate that part in a cell, so these are medians over cells 1, 2, 4 and 6.", "known_error": "These weren't checked against measurements, and defect levels in a quenched cell's gap can inflate them. In 16 cells the electronic constant was a median 7% above that of a method in VASP, and the static one 11%. In cell 6, the program warned that the k-points may be too few for this response.", "electronic_dielectric_constant": 12.0, "static_dielectric_constant": 15.5, "mean_born_charges_e": {"B": 0.98, "C": -0.42, "H": -0.15}}, "run_times": ["r²SCAN+rVV10 relaxation, perturbation theory with a field and Allen–Feldman sums in our DFT code, 5 runs (103 to 108 atoms): 291 to 426 s each on 16 vCPUs (AMD EPYC).", "r²SCAN+rVV10 relaxation, perturbation theory and Allen–Feldman sums in our DFT code, 2 runs (104 to 108 atoms): 242 to 404 s each on 16 vCPUs (AMD EPYC)."]}